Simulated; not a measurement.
{"formula": "Ag3Ga2", "space_group": "Pnma", "property": "Bader charges", "method": {"name": "r²SCAN, with Bader's analysis of the density", "program": "our DFT code", "known_error": "In our tests on over 100 crystals, our DFT code's and VASP's mean charges of an element differed by 0.01 e in the median, and by about 0.3 e at most, in perchlorates, where our DFT code's match a calculation with all the electrons."}, "notes": ["Sites are numbered by element in the order of the structure's list, and are given only where an element's atoms differ by 0.05 e or more.", "A Bader charge is not an oxidation state: in a salt it's usually smaller, and in an alloy it also counts how the atoms share the space.", "Our own script averages the atoms' charges, and gives any maximum of the density on a bond between two like atoms of a non-metal or metalloid to those atoms.", "Electrons between the atoms, as in an electride, count as an atom's unless the density has a maximum there."], "caution": "The crystal's structure or ground state is in some doubt; see the notes after the results.", "structure": {"cell": {"a": 10.903, "b": 2.856, "c": 11.307}, "sites": [["Ag", "4c", 0.0317, 0.25, 0.1085], ["Ag", "4c", 0.1791, 0.25, 0.7711], ["Ag", "4c", 0.4034, 0.25, 0.0619], ["Ga", "4c", 0.2892, 0.25, 0.4807], ["Ga", "4c", 0.4227, 0.25, 0.8108]], "relaxed_in": "r²SCAN", "starting_structure": "a calculated one from the Alexandria database"}, "values": {"mean_charges_e": {"Ag": -0.15, "Ga": 0.23}, "charges_of_unlike_sites_e": {"Ag1": -0.13, "Ag2": -0.12, "Ag3": -0.2}, "mean_basin_volumes_Å3": {"Ag": 18.5, "Ga": 16.3}}, "ground_state": {"method": "r²SCAN", "program": "our DFT code", "energy_above_hull_meV_per_atom": 75, "magnetic_order": "none"}, "notes_on_the_results": {"notes": ["The remaining notes are on the crystal's structure and ground state.", "The crystal's relaxation moved far from the starting structure.", "Started from a learned potential's guess instead, DFT relaxes the crystal into another form, with space group Pnma and 17.34 Å³ per atom, which is 30 meV per atom lower, and which the energy above the hull doesn't count."]}, "run_times": {"this_property": ["Our DFT code, r²SCAN single point with Bader charges (20 atoms, 288 k-points): 36 s on 16 vCPUs (Intel Xeon)."]}}